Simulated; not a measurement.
{"formula": "DyVO4", "space_group": "I4_1/amd", "property": "the elastic constants, and the bulk, shear and Young's moduli", "method": {"name": "small strains, starting from the crystal as relaxed in PBE+D3", "program": "our DFT code", "run_in": "PBE+D3", "as_run": ["Our DFT code strained the relaxed crystal, in PBE+D3."], "in_general": "The cell is strained slightly along each independent direction, its atoms are relaxed, and the elastic constants are read from the stresses, in the ground state's own method and magnetic order. The moduli are Hill's means for a dense polycrystal at 0 K. They say how a perfect crystal gives at first, and nothing of when it yields or breaks. Our DFT code, VASP or ABINIT gives the forces and stresses, and our own scripts fit the constants to them. Outside our DFT code they also relax the atoms, and they correct VASP's stress for its cutoff.", "caveats": ["Our PAW files hold the 4f electrons of Dy in the core, as those of a trivalent ion, so its 4f moments and levels are left out unless a method treats that shell by name."]}, "notes": ["Our DFT code strained the relaxed crystal, in PBE+D3."], "caution": "Some of these results are doubtful; see the notes after them.", "structure": {"origin_choice": 2, "cell": {"a": 7.14, "c": 6.283}, "sites": [["Dy", "4a", 0, 0.75, 0.125], ["V", "4b", 0, 0.25, 0.375], ["O", "16h", 0, 0.0653, 0.2008]], "relaxed_in": "PBE+D3", "starting_structure": "a measured one from the Crystallography Open Database"}, "values": {"bulk_modulus_in_GPa": 138, "shear_modulus_in_GPa": 51, "Young's_modulus_in_GPa": 136}, "notes_on_the_results": {"notes": ["Elastic constants in GPa (atoms relaxed under strains of about 1%, x along a and y in the plane of a and b): C₁₁ = 252, C₁₂ = 48.7, C₁₃ = 85.8, C₃₃ = 308, C₄₄ = 45.8, C₆₆ = 16.8.", "A polycrystal, by Hill's mean: bulk modulus 138 GPa, shear modulus 50.7 GPa, Young's modulus 136 GPa, Poisson's ratio 0.34. The crystal is so anisotropic that the mean is only a rough guide, since Reuss's and Voigt's bounds put the shear modulus between 40.4 and 61.1 GPa."]}, "run_times": {"this_calculation": ["Our DFT code, PBE+D3 relaxation in a fixed cell for the elastic constants (12 atoms, 5×5×5 k-mesh, 6 steps): 34 s on 16 vCPUs (AMD EPYC).", "Our DFT code, PBE+D3 relaxation in a fixed cell for the elastic constants, 3 runs (12 atoms, 5×5×5 k-mesh): from 13 s (4 steps) to 36 s (6 steps) on 4 vCPUs, summing to 67 s.", "Together these used 14 vCPU-minutes."]}}